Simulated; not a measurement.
{"formula": "NaBr", "space_group": "Fm-3m", "property": "sound speeds, the Debye temperature, and rough estimates of the thermal conductivity", "method": {"name": "Christoffel's equation for sound, starting from the crystal as relaxed in PBE+D3", "program": "dft", "run_in": "PBE+D3", "by_quantity": ["Debye temperature, longitudinal speed of sound, transverse speed of sound: PBE+D3, from the elastic constants"], "in_general": "The elastic constants, from strained cells in the ground state's own method, give the speeds and the Debye temperature. Cahill's model gives the conductivity of a glass, and Slack's formula a rough one for the crystal, with no scattering calculated and the anharmonicity guessed from Poisson's ratio. In our test on 51 measured crystals, with r²SCAN's elastic constants, Slack's was typically off by a factor of 2.6, either way. The ground state's own program gives the stresses. Our own scripts fit the elastic constants to them, and apply the published formulas."}, "structure": {"cell": {"a": 5.897}, "sites": [["Na", "4a", 0, 0, 0], ["Br", "4b", 0.5, 0.5, 0.5]], "relaxed_in": "PBE+D3", "starting_structure": "a measured one from the Crystallography Open Database"}, "values": {"longitudinal_sound_speed_of_a_polycrystal_in_km/s": 3.53, "shear_sound_speed_of_a_polycrystal_in_km/s": 2.02, "Debye_mean_of_the_sound_speeds_in_km/s": 2.21, "highest_sound_speed_in_any_direction_in_km/s": 3.94, "lowest_sound_speed_in_any_direction_in_km/s": 1.73, "acoustic_impedance_of_a_polycrystal_in_MRayl": 11.8, "Debye_temperature_from_the_elastic_constants_in_K": 223, "least_lattice_thermal_conductivity_at_300_K_by_Cahill's_model_in_W/(m_K)": 0.47, "lattice_thermal_conductivity_at_300_K_by_Slack's_formula_in_W/(m_K)": 4.8}, "notes_on_the_results": {"notes": ["Sound, from the elastic constants by the DFT code's PBE+D3: in a polycrystal 3.53 km/s lengthwise and 2.02 in shear, from a bulk modulus of 23.4 GPa, a shear modulus of 13.6 GPa and a density of 3.33 g/cm³. Its acoustic impedance is 11.8 MRayl.", "The three waves' speeds in km/s are 3.94, 1.73 and 1.73 along a. Over all directions they range from 1.73 to 3.94.", "Debye temperature: 223 K, from a mean speed of 2.21 km/s, which is over the single crystal's directions and weights the slowest waves most.", "Cahill's model gives 0.47 W/(m K) at 300 K for the conductivity that its lattice would have as a glass, which is roughly the least that it could have.", "Slack's formula gives 4.8 W/(m K) at 300 K, for 2 atoms in the primitive cell and a Grüneisen parameter of 1.54, which is only guessed from Poisson's ratio, 0.26. No scattering of phonons was calculated."]}, "run_times": {"this_calculation": ["PBE+D3 relaxation in a fixed cell for the elastic constants, 2 runs (2 atoms, 7×7×7 k-mesh, 1 step): 3 s each on 4 vCPUs (Intel Xeon)."]}}